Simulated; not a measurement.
{"step": "N2* → 2 N*", "face": "γ-TiAl(110)", "about": "Part of a network of reactions for the thermal atomic layer deposition of TiAl on itself. The slab was cut from the crystal at rev-vdW-DF2's lattice (a = 2.808, c = 4.064 Å), and is 8.4 Å thick, with its lowest 57% of atoms held and Al outermost. Its indices are those of the usual four-atom cell, whose a is √2 times that one. In rev-vdW-DF2 it had the lowest surface energy, by only 1 to 3%, of 8 endings of 5 low-index faces that aren't polar, each in its smallest cell, at chemical potentials midway between those of the film's equilibria with its two neighbouring solids. In rev-vdW-DF2's tests of this slab with Cl, CO and an adatom, a finer k-mesh than the energies' moved an energy of adsorption by up to 0.02 eV (1.3%), a wider cell (where the site was the same) by 0.02 eV (1.4%), and more held layers by 0.09 eV (6.0%), where the percentages are of those energies' mean size. The film is taken to be this form of the crystal, though it may grow in another, or be amorphous. The clean slab has no moment in rev-vdW-DF2, but r²SCAN+rVV10 has a magnetic state that is 5 meV an atom lower, which isn't used.", "method": "Plane-wave PAW DFT in our DFT code. rev-vdW-DF2 made the structures and vibrations, from starts that learned potentials proposed, and r²SCAN+rVV10, optB88-vdW and RPBE are single points on those structures. optB88-vdW is close kin to rev-vdW-DF2, so their agreement shows little, and RPBE has no dispersion, so it binds large fragments too weakly. A star marks what is adsorbed. Each fragment is alone in its cell on a clean face, where a film that grows is crowded and rough. Energies are electronic, with no zero-point energy unless they say so. The slab is Al48Ti36, with its lowest 48 atoms held, in a cell of 1.37 nm² by 22.5 Å, with a dipole correction. Its k-mesh is 2×2 shifted for structures and 3×3 for energies, which are extrapolated from a Gaussian smearing of 0.2 eV. Each energy had a search for lower electronic states. rev-vdW-DF2's also tested for a magnet, and the other methods have spin only where it found one. Wavenumbers are with the slab held still, so by the reduced mass the stretch of a bond to one of its atoms is too low, by up to about half where that atom is much the lighter. Reactants and products are each at their lowest found, and apart, from runs that aren't among those timed here. Free molecules and solids were relaxed in rev-vdW-DF2 too, in cells and meshes of their own, and each method has one cutoff for them and the slab. Atoms count as bonded within 1.22 times the sum of their covalent radii plus 0.1 Å, and hollows of different stacking aren't told apart.", "search": "The learned potential PET-MAD began 18 scans and 40 guesses with the bonds half made, and refined the lowest, which it also tried at 24 other places. Another learned potential climbed from 32 copies of the lowest tops. DFT tried 3 of the lowest paths, and a lower one may exist. Moves between sites and conformers are taken to be faster than the step. One calculator jumped between all these structures, which is the likely cause of any warning on its trajectory's energy.", "known_errors": ["Against 15 barriers of small molecules on Ru, Rh, Ir and NiAl, derived from measurements (three are those of functionals that match molecular beams, one of them RPBE), the mean absolute error was 0.41 eV (46% of the mean size) in rev-vdW-DF2, 0.50 (55%) in r²SCAN+rVV10, 0.35 (39%) in optB88-vdW and 0.16 (18%) in RPBE. On average rev-vdW-DF2 put the 7 from the gas 0.56 eV (77%) too low, the 5 splittings on the surface 0.29 eV (31%) too low and the 3 recombinations 0.28 eV (22%) too high. In rev-vdW-DF2, 29 differences between them of over 0.2 eV (0.87 on average) were 58% off, and 86% had the right sign. So rev-vdW-DF2 missed our pass mark (0.2 eV and 25%, with differences under 50% off and 85% right in sign). RPBE met it. Trends between faces are barely tested. No measured case had a halogen, a precursor or a large ligand, or was on Mo or a silicide.", "A random 162 steps were searched again on PET-MAD alone, about three times as hard and from another seed. In rev-vdW-DF2 its top was over 0.1 eV lower (about 14% of a typical barrier) in 24, and that much higher in 11. Only 10 of the lower ones were converged saddles that lead to the products, and those were at most 0.5 eV lower.", "As a test of the program alone, VASP made r²SCAN+rVV10 single points on the same structures for 1099 steps of smaller fragments without spin. Its barriers differed from our DFT code's by a mean 0.004 eV (0.6% of their mean size), and by at most 0.03."], "outcome": "The top is a saddle that was converged on DFT's forces, with a negative curvature along its mode. DFT relaxations from its two sides gave the structures before and after it. Those could stop at 0.05 eV/Å, so either may be a shelf and no true minimum.", "top_above_the_reactants_eV": {"rev-vdW-DF2": 0.34, "r²SCAN+rVV10": 0.38, "optB88-vdW": 0.27, "RPBE": 0.27, "range": "0.11 eV, 35% of their mean size (0.11 eV without RPBE)"}, "top_above_the_free_molecule_eV": {"rev-vdW-DF2": -0.9, "r²SCAN+rVV10": -0.86, "optB88-vdW": -1.01, "RPBE": 0.01, "range": "1.02 eV, 147% of their mean size (0.15 eV without RPBE)", "signs": "too near zero to tell"}, "reaction_energy_eV": {"rev-vdW-DF2": -2.95, "r²SCAN+rVV10": -3.25, "optB88-vdW": -3.06, "RPBE": -2.77, "range": "0.48 eV, 16% of their mean size (0.30 eV without RPBE)", "signs": "agree"}, "rates": {"about": "By transition-state theory, at kT/h over the highest in free energy of the top and the two sides, with no tunnelling, diffusion or count of equivalent paths. Where two fragments meet, a constant is per site, and is to be multiplied by both coverages. The adsorbate's atoms vibrate harmonically on a rigid slab, with imaginary modes and those under 50 cm⁻¹ raised to that, which understates the entropy of what is loosely bound.", "°C": [200, 300, 400], "forward": {"rev-vdW-DF2_zero_point_change_to_the_top_eV": -0.05, "rev-vdW-DF2_prefactor_over_the_top_at_300_°C_per_s": "7.0e+12", "log10_rate_constant_per_s": {"rev-vdW-DF2": [9.7, 10.3, 10.7], "r²SCAN+rVV10": [9.3, 10.0, 10.4], "optB88-vdW": [10.5, 10.9, 11.3], "RPBE": [10.5, 10.9, 11.2], "range": [1.2, 0.9, 0.9], "range_without_RPBE": [1.2, 0.9, 0.9]}}, "backward": {"rev-vdW-DF2_zero_point_change_to_the_top_eV": -0.04, "rev-vdW-DF2_prefactor_over_the_top_at_300_°C_per_s": "9.7e+12", "log10_rate_constant_per_s": {"rev-vdW-DF2": [-21.8, -15.7, -11.4], "r²SCAN+rVV10": [-25.3, -18.6, -13.8], "optB88-vdW": [-22.1, -15.9, -11.6], "RPBE": [-19.1, -13.5, -9.5], "range": [6.2, 5.1, 4.3], "range_without_RPBE": [3.5, 2.9, 2.4]}}, "from_the_gas": {"about": "Of an ideal gas that is trapped at every collision, and then either leaves or takes this step, on 15 sites a nm².", "collisions_per_site_and_s_at_10_Pa": [15000.0, 14000.0, 13000.0], "log10_chance_per_collision": {"rev-vdW-DF2": [0.0, 0.0, 0.0], "r²SCAN+rVV10": [0.0, 0.0, 0.0], "optB88-vdW": [0.0, 0.0, 0.0], "RPBE": [-3.8, -3.7, -3.7], "range": [3.8, 3.7, 3.7], "range_without_RPBE": [0.0, 0.0, 0.0]}}}, "in_rev-vdW-DF2": {"apart": {"N2*": "N to 1 Al and 2 Ti (×2)", "N*": "N to 2 Al and 2 Ti"}, "along_the_path": {"before": {"eV_against_the_top_on_the_structures_mesh": -0.17, "parting_N1–N2_Å": 1.47, "bonded": "N to 2 Al and 1 Ti (×2)"}, "top": {"eV_against_the_top_on_the_structures_mesh": 0.0, "parting_N1–N2_Å": 1.79, "bonded": "N to 2 Al and 1 Ti (×2)"}, "after": {"eV_against_the_top_on_the_structures_mesh": -1.65, "parting_N1–N2_Å": 3.02, "bonded": "N to 2 Al and 1 Ti (×2)"}}, "at_the_top": {"bonds_to_the_slab_Å": {"N1–Al(s)": [1.91, 1.91], "N1–Ti(s)": [2.02], "N2–Al(s)": [1.91, 1.91], "N2–Ti(s)": [2.01]}, "own_bonds_Å": {"N1–N2": 1.79}, "bader_charge_e": -3.29, "bader_charges_e": {"N1": -1.65, "N2": -1.65}, "work_function_eV": {"clean": 4.29, "with_it": 4.32}, "d_band_centre_of_the_bonded_atoms_when_clean_eV": 1.13, "largest_move_of_a_slab_atom_Å": 0.14, "wavenumbers_cm-1": "386i 342 432 453 463 579", "structure_Å": "N1 0.00 0.00 0.58; N2 1.79 0.01 0.58; Ti(s) 0.90 0.00 -1.23; Al(s) -1.17 -1.44 0.13; Al(s) -1.16 1.44 0.13; Al(s) 2.96 -1.44 0.13; Al(s) 2.96 1.45 0.13"}}, "notes": ["No barrier was sought between the gas and its adsorbed state."], "run_times": ["a search for a fragment's poses with the learned potential PET-MAD (86 atoms): 172 s on 16 vCPUs (Intel Xeon).", "a search for a step's saddles with the learned potential PET-MAD (86 atoms): 1,180 s on 16 vCPUs (AMD EPYC).", "rev-vdW-DF2 search for a saddle and its ends in our DFT code, with the learned potential PET-MAD choosing the steps, 2 runs (86 atoms): 264 to 1,290 s each on 16 vCPUs (Intel Xeon).", "rev-vdW-DF2 relaxation of a slab in our DFT code (84 atoms): 24 s on 16 vCPUs (AMD EPYC).", "rev-vdW-DF2 single point on a slab in our DFT code, with a search for lower electronic states, 3 runs (84 to 86 atoms): 16 to 269 s each on 16 vCPUs (AMD EPYC).", "r²SCAN+rVV10 single point on a slab in our DFT code, with a search for lower electronic states, 2 runs (84 to 86 atoms): 80 to 100 s each on 16 vCPUs (AMD EPYC).", "optB88-vdW single point on a slab in our DFT code, with a search for lower electronic states, 2 runs (84 to 86 atoms): 35 to 47 s each on 16 vCPUs (AMD EPYC).", "RPBE single point on a slab in our DFT code, with a search for lower electronic states, 2 runs (84 to 86 atoms): 23 to 34 s each on 16 vCPUs (AMD EPYC).", "searches for saddles and their ends with a learned potential, and not DFT (86 atoms): 7 s on one shared H100.", "rev-vdW-DF2 force constants of an adsorbate by finite differences in our DFT code (86 atoms): 178 s on 16 vCPUs (AMD EPYC)."]}